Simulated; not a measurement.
{"formula": "SnCl2", "space_group": "Pnma", "property": "lattice thermal conductivity", "of": {"temperature_K": 600}, "method": {"name": "the phonons' Boltzmann equation with three-phonon, four-phonon and isotope scattering, and wave-like tunnelling between branches, on forces from r²SCAN+rVV10", "program": "The DFT code, phono3py 4.13 and FourPhonon 1.3, with our own scripts for the force constants", "known_error": "In our tests near 300 K, some in PBEsol, crystals that were too anharmonic for this method or had imaginary modes came out at 0.3 to 4 times the measured value."}, "notes": ["An element's sites are numbered in the order in which the structure lists them.", "Wavevectors q are in the reciprocal axes of the conventional cell.", "The values leave out spin–orbit coupling.", "The remaining notes are on the crystal's structure and ground state.", "The gap of a halide in r²SCAN+rVV10 is typically 25 to 35% too narrow, by our tests."], "caution": "Some of these results are doubtful; see the notes after them.", "structure": {"cell": {"a": 7.827, "b": 4.316, "c": 9.304}, "sites": [["Sn", "4c", 0.2305, 0.25, 0.0708], ["Cl", "4c", 0.0226, 0.25, 0.8479], ["Cl", "4c", 0.143, 0.25, 0.4223]], "relaxed_in": "r²SCAN+rVV10", "starting_structure": "a measured one from the Crystallography Open Database"}, "values": {"conductivity_W_per_m_K": null}, "ground_state": {"method": "r²SCAN+rVV10", "program": "dft", "energy_above_hull_meV_per_atom": 0, "magnetic_order": "none"}, "notes_on_the_results": {"notes": ["The conductivity isn't settled, since in displacements as large as thermal motion's at 600 K the cubic forces are 32.2% of the harmonic ones, and we trust force constants of the lattice at rest only up to 30%. The fitted force constants give no imaginary phonon.", "Its phonons' widths are on average 65.1% of their frequencies, counting none as over 100%, where we trust this perturbation theory only up to 8%. Without four-phonon scattering, whose calculated rates are unsure once they are so high, the mean width would be 35.2%. Much of the heat would pass by tunnelling between modes, which this method overestimates in a crystal of weakly bound layers, chains or molecules. The solution itself came to 0.44 W/(m K), as a mean over directions. That and the figures below may be far off, and count as no values. In our tests, crystals that were too anharmonic mostly came out at 0.4 to 0.9 times their measured conductivities, but CuI at 4 times. The force constants were fitted to the forces in 118 randomly displaced supercells, with Born charges found by perturbation theory with r²SCAN.", "By direction, the solution came to 0.43 W/(m K) along a, 0.59 along b and 0.29 along c. The lowest isn't settled, since much of it is tunnelling between modes, which this method overestimates across weakly bound layers or chains. The middle principal value, 0.43, may be too high, since 89% of it is tunnelling between modes, which this method overestimates across weakly bound chains or molecules.", "The heat capacity is 1.57 MJ/(m³ K). In displacements as large as classical thermal motion's, the cubic forces are 32% of the harmonic ones. The strongest bonds set that figure, which says little of a loosely held atom. Over all the modes, most of which carry little heat, the phonons' widths are on average 65.1% of their frequencies, and would be 35.2% without four-phonon scattering. Four-phonon collisions make 53% of the scattering of those that carry the heat.", "Half of the heat is carried by phonons below 40 cm⁻¹, and nine tenths below 153, in a spectrum that reaches 257. Half is carried by free paths of over 0.25 nm, in modes that hold 4.3% of the heat capacity. Half is carried by phonons that are faster than 1.5 km/s, and half by those that live longer than 0.18 ps. These medians follow whichever modes still carry the heat, so more scattering can raise them.", "By frequency, in steps of 20 cm⁻¹ from zero, the shares of the heat are 29, 21, 12, 8, 7, 7, 3, 4, 2 and 2%, with 4% above 200. By branch, counted from the lowest at each wavevector, the first 6 carry 20, 14, 6, 4, 4 and 4%, and the other 30 together 47%.", "These are the 8 modes with the largest shares of the heat on this mesh of 735 wavevectors, each with its number of equivalent wavevectors, its frequency, speed and lifetime, and their joint share: branch 1 at q = (0, 1/15, 0), ×2, 8 cm⁻¹, 1.6 km/s, 17 ps, 4.0%; branch 2 at q = (1/7, 1/15, 1/7), ×8, 16 cm⁻¹, 1.9 km/s, 2.2 ps, 2.4%; branch 2 at q = (0, 0, 1/7), ×2, 8 cm⁻¹, 1.5 km/s, 9.0 ps, 1.8%; branch 2 at q = (0, 1/15, 1/7), ×4, 13 cm⁻¹, 2.1 km/s, 2.4 ps, 1.7%; branch 1 at q = (1/7, 0, 0), ×2, 7 cm⁻¹, 1.2 km/s, 8.9 ps, 1.4%; branch 2 at q = (0, 1/15, 0), ×2, 12 cm⁻¹, 2.4 km/s, 2.7 ps, 1.4%; branch 1 at q = (0, 0, 1/7), ×2, 5 cm⁻¹, 0.98 km/s, 16 ps, 1.4%; branch 1 at q = (1/7, 1/15, 0), ×4, 10 cm⁻¹, 1.4 km/s, 3.4 ps, 1.2%. The modes nearest Γ also stand for the longer waves that the mesh misses, so their shares, and those of the lowest frequencies, depend on the mesh. The four-phonon rates are sampled at random, so the lifetime and share of a mode that is scattered mostly that way can be far off.", "It would be 29% higher without four-phonon scattering, the same with one isotope of each element, and the same by relaxation times, which treat every collision as resisting the flow. Tunnelling between modes gives 84% of it, or 0.37 W/(m K), which is left out of the shares of the heat above. In grains of 100 nm, whose walls scatter every phonon, it is 0.43 W/(m K), or 98% as much. That includes 0.37 W/(m K) of tunnelling, which was calculated again with the walls' scattering added to the modes' widths. Of the heat in those grains, tunnelling aside, half is carried below 42 cm⁻¹ and nine tenths below 154, and the lowest three branches carry 39%. Tunnelling isn't calculated again for the mean values without four-phonon scattering and with one isotope of each element, but is held at 0.37 W/(m K).", "By the fitted force constants, the lowest optical mode at Γ is 22 cm⁻¹, moving the atoms mostly along b, with 98% of its kinetic energy on Sn; and the lowest mode of the waves that double the cell, at q = (0, 0, 1/2), is 16 cm⁻¹, moving the atoms mostly along a, with 69% of its kinetic energy on Sn and 31% on Cl (17% on Cl1 and 15% on Cl2). Under 40 cm⁻¹ the fit can be off by tens of cm⁻¹, and can hide a weak instability. A mode can be low because its atoms are heavy, so these shares needn't show which atom is held most loosely.", "At 600 K its phonons are strongly damped. Heat then also shifts their frequencies, which is left out, and can change the value by a third or more.", "A separate calculation of its harmonic spectrum, by frozen waves, found no imaginary mode at its own wavevectors."]}, "run_times": {"this_property": ["Drawing of randomly displaced supercells: 2 s on 4 vCPUs (AMD EPYC).", "r²SCAN+rVV10 single point, 80 runs: from 6 s (48 atoms, 4 k-points) to 20 s (60 atoms, 4 k-points) on 16 vCPUs (AMD EPYC), summing to 12 min.", "r²SCAN+rVV10 single point, 42 runs: from 10 s (36 atoms, 3 k-points) to 16 s (36 atoms, 4 k-points) on 4 vCPUs (AMD EPYC), summing to 9.5 min.", "r²SCAN DFPT permittivity and Born charges with their ground state (12 atoms, 36 k-points, further k-points of its own for the field's response): 13 s on 16 vCPUs (AMD EPYC).", "phono3py and FourPhonon, phonon Boltzmann transport with three-phonon scattering and randomly sampled four-phonon processes, after a fit of force constants to given forces (12 atoms, 735 three-phonon q-points): 3.7 min on 16 vCPUs (AMD EPYC).", "Together these used 5.0 vCPU-hours."]}}